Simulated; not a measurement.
{"formula": "ScAl7N8", "space_group": "Cm", "property": "refractive index and optical absorption", "method": {"name": "r²SCAN by independent particles, moved to HSE06's gap, without excitons, local fields, phonons or spin–orbit coupling", "program": "dft", "known_error": "In our tests on 54 crystals with direct gaps over 1.2 eV, it missed the refractive index measured below the gap by 3% on average, while Abbe numbers were about a quarter too high, and absorption near the edge was often only half the measured."}, "notes": ["The remaining notes are on the crystal's structure and ground state.", "The gap in r²SCAN is typically 20 to 30% too narrow, by our tests."], "structure": {"cell": {"a": 10.037, "b": 6.321, "c": 7.426, "beta": 132.42}, "sites": [["Sc", "2a", 0, 0, 0], ["Al", "2a", 0.0914, 0, 0.6677], ["Al", "2a", 0.5068, 0, 0.0055], ["Al", "2a", 0.5827, 0, 0.6645], ["Al", "4b", 0.2544, 0.253, 0.5017], ["Al", "4b", 0.3413, 0.2476, 0.1728], ["N", "2a", 0.2063, 0, 1.0004], ["N", "2a", 0.2828, 0, 0.6683], ["N", "2a", 0.7004, 0, 0.0034], ["N", "2a", 0.762, 0, 0.6476], ["N", "4b", 0.0329, 0.2643, 0.1804], ["N", "4b", 0.4455, 0.2523, 0.5033]], "relaxed_in": "r²SCAN", "starting_structure": "an ordered model of a disordered alloy, made by putting other elements into a structure from the Materials Project or the Crystallography Open Database and relaxing it with the learned potential PET-OMat"}, "values": {"refractive_index_at_long_wavelengths": 2.07, "electronic_permittivity": 4.29, "refractive_index_at_589_nm": 2.11, "refractive_index_at_589_nm_by_polarisation": {"perpendicular to the ab plane": 2.1, "along b": 2.1, "along a": 2.13}, "birefringence_at_long_wavelengths": 0.027, "birefringence_at_589_nm": 0.03, "abbe_number": 36, "onset_of_direct_absorption_at_1_per_μm_eV": 5.42, "onset_above_band_gap_eV": 0.07, "onset_of_direct_absorption_at_10_per_μm_eV": 5.96, "direct_absorption_at_589_nm_per_μm": 0, "efficiency_of_an_ideal_solar_cell_0.5_μm_thick_by_direct_absorption_percent": 0.0}, "ground_state": {"method": "r²SCAN", "program": "dft", "energy_above_hull_meV_per_atom": 84, "magnetic_order": "none"}, "notes_on_the_results": {"notes": ["Every transition is moved up by 0.70 eV, which makes the least direct gap 5.35 eV, as in HSE06. That is also its band gap.", "The transition across r²SCAN's least direct gap, at Γ, is allowed: its Kane energy 2|p|²/m is 4.26 eV, as a mean over polarisations.", "Some polarisation reaches 1 per μm at 5.36 eV, and at 5.67 eV all of them do, a spread of 0.31 eV. The first polarisation lies along a and the last perpendicular to the ab plane, 89° apart.", "Up to 12 eV, the mean ε₂, smoothed, has peaks of 6.4 at 7.2 eV and 6.5 at 8.5 eV.", "The onsets share the error of HSE06's gap. In our tests on crystals other than halides to which it gave 4 to 6 eV, HSE06 missed 14 measured band gaps by 0.4 eV on average, nearly always too narrow, and 28 edges of absorption by as much, either way."]}, "run_times": {"this_property": ["HSE06 single point with band energies (16 atoms, 32 k-points, bands at 3 k-points): 11 s on 16 vCPUs (AMD EPYC).", "r²SCAN single point with independent-particle optics, 2 runs (16 atoms, 100 k-points): 13 s (1 k-point for the optics, 33 empty bands) and 3.8 min (47 empty bands) on 4 vCPUs.", "Together these used 19 vCPU-minutes."]}}